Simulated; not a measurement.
{"formula": "C5H4OS3", "space_group": "P2_1/c", "property": "effective masses", "method": {"name": "r²SCAN+rVV10 without spin–orbit coupling or phonons, as the bare bands' conductivity masses, averaged over each edge's carriers at 300 K", "program": "The DFT code and BoltzTraP2 26.3.1"}, "notes": ["A carrier's mass is the harmonic mean over directions.", "The distance to the next band is the least at one k-point, among the states within 0.1 eV of the edge.", "A density-of-states mass gives the effective density of states at 300 K, and can lie under the conductivity mass where a band isn't parabolic.", "Coordinates of k are in the reciprocal axes of the conventional cell.", "The remaining notes are on the crystal's structure and ground state.", "In a crystal of molecules, the gap in r²SCAN+rVV10 was typically 35 to 45% narrower than by G₀W₀ in our tests."], "values": {"electron_mass_mₑ": 6.8, "electron_masses_by_direction_mₑ": {"along b": 4.4, "at 4° from a": 5.8, "at 4° from the normal to the ab plane": 23}, "electron_density_of_states_mass_mₑ": 9.2, "effective_density_of_conduction_states_at_300_K_per_cm3": 7e+20, "conduction_bottom_at": "near k = (0.46, 0, −0.43)", "distance_to_the_next_conduction_band_eV": 0.0, "hole_mass_mₑ": 20, "hole_masses_by_direction_mₑ": {"at 4° from a": 11, "along b": 24, "at 4° from the normal to the ab plane": 45}, "hole_density_of_states_mass_mₑ": 17, "effective_density_of_valence_states_at_300_K_per_cm3": 1.8e+21, "valence_top_at": "near k = (0.21, 0.3, −0.06)", "distance_to_the_next_valence_band_eV": 0.0}, "structure": {"cell": {"a": 3.943, "b": 10.972, "c": 14.595, "beta": 96.35}, "sites": [["C", "4e", 0.029, 0.1273, 0.4202], ["C", "4e", 0.0888, 0.6893, 0.9939], ["C", "4e", 0.1332, 0.2282, 0.3602], ["C", "4e", 0.1671, 0.1607, 0.9], ["C", "4e", 0.402, 0.1332, 0.7421], ["H", "4e", 0.0033, 0.1429, 0.5698], ["H", "4e", 0.1767, 0.5717, 0.1146], ["H", "4e", 0.2447, 0.0656, 0.4385], ["H", "4e", 0.365, 0.6964, 0.9979], ["O", "4e", 0.4731, 0.593, 0.8238], ["S", "4e", 0.0774, 0.1538, 0.0143], ["S", "4e", 0.2607, 0.2136, 0.2512], ["S", "4e", 0.3272, 0.0429, 0.8395]], "relaxed_in": "r²SCAN+rVV10", "starting_structure": "a measured one from the Crystallography Open Database"}, "ground_state": {"method": "r²SCAN+rVV10", "program": "dft", "energy_above_hull_meV_per_atom": 211, "magnetic_order": "none"}, "notes_on_the_results": {"notes": ["The remaining notes are on the crystal's structure and ground state.", "Its volume ends 6% smaller than in the measured structure from which it began. The calculation leaves out thermal and zero-point expansion."], "on_the_method": {"known_error": "We have no test on crystals of molecules or on bands as narrow as its electrons' and holes', whose masses depend strongly on the functional, and whose real carriers often hop as small polarons."}}, "run_times": {"this_property": ["r²SCAN+rVV10 single point with band energies, 7 runs (52 atoms, 20 k-points): from 13 s (bands at 2 k-points) to 1.8 min (bands at 320 k-points) on 16 vCPUs, summing to 4.8 min.", "BoltzTraP2, band interpolation and Boltzmann transport (52 atoms, 9 bands, 738 irreducible k-points): 16 s on 4 vCPUs (Intel Xeon).", "Together these used 78 vCPU-minutes."]}}